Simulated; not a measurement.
{"material": "amorphous Hf₀.₅Mg₀.₅O₁.₂₉N₀.₁₄ on 3C-SiC", "family": "amorphous insulators on silicon, germanium and other cubic channels", "design": {"channel": "3C-SiC", "host": "Mg", "guest": "Hf", "share": 0.5, "nitrogen": 0.1}, "what": "one periodic stack of amorphous Hf₀.₅Mg₀.₅O₁.₂₉N₀.₁₄ and 3C-SiC(001), with two interfaces", "formula": "Hf19Mg19C60N8O65Si70", "method": "A stack is periodic, with two abrupt interfaces on 3C-SiC(001), and has no native oxide, interlayer, hydrogen or fixed charge. Both of the channel's faces end in Si. The insulator has just enough extra anions to take the electrons of the faces' cut bonds. The insulator was melted and quenched between the faces by the learned potential PET-MAD, with every mass set to 25 u, under restraints that keep the channel whole, its back bonds free of anions, the anions apart and the film unpolarised. Then r²SCAN relaxed it for up to about eight steps at one k-point, with the channel's inner planes held, and lined up the two sides by the potentials at their atoms. The insulator's edges are medians over 6 cells of the glass alone, which PET-MAD quenched and r²SCAN relaxed. They are from PBE0 with 1/ε∞ of exact exchange, in one snapshot of PET-MAD's zero-point and 300 K vibrations. The channel's edges are HSE06's at r²SCAN's lattice, with the valence edge raised as spin–orbit coupling raises r²SCAN's. The code is our DFT code, but for the channel's lattice and spin–orbit shift and the glass's ε∞, which are VASP's.", "check_against_measurements": {"summary": "This method failed its check, against internal photoemission from one group on 12 channels and photoemission from seven groups on silicon. Between channels, a change in the insulator's conduction edge over the channel's valence edge was 0.68 eV off (root mean square), where 0.5 was allowed and predicting no change gives 0.70. A change of insulator was 0.69 eV off for electrons, against 0.64, and 0.87 for holes, against 0.92. Without silica, both were about twice as far off as predicting no change. Against internal photoemission, the conduction edges of insulators other than silica lay 0.5 eV too low on silicon, on average, and 0.5 eV too high on germanium. Barriers for holes were 0.7 eV too high on average, and Al₂O₃'s and HfO₂'s on silicon 0.9 to 2.3 eV too high. Nine of the alloy channels weren't compared, SiGe among them. The channel's gap, which the barrier for electrons subtracts, is unchecked, as are the density, the permittivity and the bonds.", "properties": {}}, "caveats": ["The potential feels no long-range field, and it sets where the ions near the interface end up, and so the interface's dipole. Melting eight pairs again in r²SCAN moved their mean barriers by up to 0.7 eV, and the standard errors leave that out.", "A stack has a gap if r²SCAN gives it over 0.3 eV at its one k-point. The others are averaged in, and the mean is unsound if they are the majority.", "By our own rule, a cell is partly crystallised if its cations' strongest Bragg peak is over half a perfect crystal's. Glassy ones have 0.15 to 0.4 of it, and some lie between.", "The hybrid's gaps of these glasses can miss those of real films by about 2 eV either way. Silica's is 9.9 eV against a measured 8.9 (Afanas'ev and Stesmans, 2000)."], "this_stack": {"electron_barrier_ev": 2.273, "hole_barrier_ev": 0.795, "r2scan_gap_at_one_k_point_ev": 2.255}, "mean_of_all_stacks": {"electron_barrier_ev": 2.402, "hole_barrier_ev": 0.667, "percent_with_a_gap": 100.0}, "partly_crystallised": false, "strongest_bragg_peak_of_the_cations": 0.361, "mean_atom_of_the_channel_faces": {"bonds_to_insulator_anions": 2.1, "bonds_to_insulator_cations": 0.05, "bonds_along_the_face": 0.0, "share_with_under_four_bonds": 0.0}, "largest_force_left_ev_angstrom": 0.094, "quench_ps": 14.1, "structure_from_learned_potential": {"lattice_angstrom": [[8.708, 4.354, 0.0], [-4.354, 8.708, 0.0], [0.0, 0.0, 30.639]], "sites_fractional": [["Si", 0.9891, 0.0014, 0.4176], ["Si", 0.2766, 0.0741, 0.4358], ["Si", 0.1859, 0.3969, 0.422], ["Si", 0.4739, 0.4822, 0.4259], ["Si", 0.4119, 0.7863, 0.4359], ["Si", 0.7077, 0.9076, 0.4217], ["Si", 0.623, 0.2134, 0.4296], ["Si", 0.9007, 0.3069, 0.4264], ["Si", 0.8242, 0.6141, 0.4271], ["Si", 0.1073, 0.7058, 0.4182], ["C", 0.2483, 0.2398, 0.3945], ["C", 0.3538, 0.9455, 0.3962], ["C", 0.4538, 0.6457, 0.3942], ["C", 0.5492, 0.3472, 0.3911], ["C", 0.6539, 0.0594, 0.3912], ["C", 0.7563, 0.7517, 0.3904], ["C", 0.8515, 0.458, 0.3918], ["C", 0.9453, 0.1581, 0.3885], ["C", 0.0477, 0.8529, 0.3861], ["C", 0.1481, 0.5489, 0.3872], ["Si", 0.1009, 0.199, 0.355], ["Si", 0.207, 0.9017, 0.3553], ["Si", 0.3037, 0.6003, 0.3547], ["Si", 0.3991, 0.2943, 0.3564], ["Si", 0.4987, 0.0026, 0.3577], ["Si", 0.6006, 0.6981, 0.3562], ["Si", 0.6985, 0.4028, 0.3558], ["Si", 0.7981, 0.1036, 0.3537], ["Si", 0.8996, 0.7997, 0.3525], ["Si", 0.9979, 0.5007, 0.3534], ["C", 0.15, 0.05, 0.3197], ["C", 0.45, 0.15, 0.3197], ["C", 0.35, 0.45, 0.3197], ["C", 0.65, 0.55, 0.3197], ["C", 0.55, 0.85, 0.3197], ["C", 0.85, 0.95, 0.3197], ["C", 0.75, 0.25, 0.3197], ["C", 0.05, 0.35, 0.3197], ["C", 0.95, 0.65, 0.3197], ["C", 0.25, 0.75, 0.3197], ["Si", 0.0, 0.0, 0.2842], ["Si", 0.3, 0.1, 0.2842], ["Si", 0.2, 0.4, 0.2842], ["Si", 0.5, 0.5, 0.2842], ["Si", 0.4, 0.8, 0.2842], ["Si", 0.7, 0.9, 0.2842], ["Si", 0.6, 0.2, 0.2842], ["Si", 0.9, 0.3, 0.2842], ["Si", 0.8, 0.6, 0.2842], ["Si", 0.1, 0.7, 0.2842], ["C", 0.25, 0.25, 0.2487], ["C", 0.35, 0.95, 0.2487], ["C", 0.45, 0.65, 0.2487], ["C", 0.55, 0.35, 0.2487], ["C", 0.65, 0.05, 0.2487], ["C", 0.75, 0.75, 0.2487], ["C", 0.85, 0.45, 0.2487], ["C", 0.95, 0.15, 0.2487], ["C", 0.05, 0.85, 0.2487], ["C", 0.15, 0.55, 0.2487], ["Si", 0.1, 0.2, 0.2132], ["Si", 0.2, 0.9, 0.2132], ["Si", 0.3, 0.6, 0.2132], ["Si", 0.4, 0.3, 0.2132], ["Si", 0.5, 1.0, 0.2132], ["Si", 0.6, 0.7, 0.2132], ["Si", 0.7, 0.4, 0.2132], ["Si", 0.8, 0.1, 0.2132], ["Si", 0.9, 0.8, 0.2132], ["Si", 1.0, 0.5, 0.2132], ["C", 0.15, 0.05, 0.1776], ["C", 0.45, 0.15, 0.1776], ["C", 0.35, 0.45, 0.1776], ["C", 0.65, 0.55, 0.1776], ["C", 0.55, 0.85, 0.1776], ["C", 0.85, 0.95, 0.1776], ["C", 0.75, 0.25, 0.1776], ["C", 0.05, 0.35, 0.1776], ["C", 0.95, 0.65, 0.1776], ["C", 0.25, 0.75, 0.1776], ["Si", 0.0, 0.0, 0.1421], ["Si", 0.3, 0.1, 0.1421], ["Si", 0.2, 0.4, 0.1421], ["Si", 0.5, 0.5, 0.1421], ["Si", 0.4, 0.8, 0.1421], ["Si", 0.7, 0.9, 0.1421], ["Si", 0.6, 0.2, 0.1421], ["Si", 0.9, 0.3, 0.1421], ["Si", 0.8, 0.6, 0.1421], ["Si", 0.1, 0.7, 0.1421], ["C", 0.25, 0.25, 0.1066], ["C", 0.35, 0.95, 0.1066], ["C", 0.45, 0.65, 0.1066], ["C", 0.55, 0.35, 0.1066], ["C", 0.65, 0.05, 0.1066], ["C", 0.75, 0.75, 0.1066], ["C", 0.85, 0.45, 0.1066], ["C", 0.95, 0.15, 0.1066], ["C", 0.05, 0.85, 0.1066], ["C", 0.15, 0.55, 0.1066], ["Si", 0.0978, 0.199, 0.0701], ["Si", 0.2019, 0.897, 0.0721], ["Si", 0.2998, 0.5985, 0.0713], ["Si", 0.3994, 0.3006, 0.0712], ["Si", 0.4986, 0.0024, 0.0717], ["Si", 0.5988, 0.702, 0.0716], ["Si", 0.7038, 0.4007, 0.0693], ["Si", 0.8006, 0.1025, 0.0714], ["Si", 0.8999, 0.7992, 0.0729], ["Si", 0.9962, 0.4951, 0.0692], ["C", 0.153, 0.0449, 0.0364], ["C", 0.449, 0.1513, 0.0353], ["C", 0.3481, 0.4494, 0.035], ["C", 0.6503, 0.5551, 0.0347], ["C", 0.5474, 0.8534, 0.0362], ["C", 0.8495, 0.9487, 0.0379], ["C", 0.7537, 0.2482, 0.0321], ["C", 0.0418, 0.3415, 0.0297], ["C", 0.9489, 0.6527, 0.0363], ["C", 0.25, 0.7482, 0.0354], ["Si", 0.0065, 0.9779, 0.0056], ["Si", 0.3004, 0.0984, 0.0008], ["Si", 0.1992, 0.3952, 0.9999], ["Si", 0.4987, 0.5027, 0.0008], ["Si", 0.3996, 0.8006, 0.0011], ["Si", 0.6948, 0.9144, 0.0031], ["Si", 0.5969, 0.2055, 0.0006], ["Si", 0.8965, 0.2578, 0.9876], ["Si", 0.7931, 0.6303, 0.0016], ["Si", 0.1014, 0.6914, 0.0016], ["O", 0.9789, 0.6585, 0.4493], ["O", 0.6468, 0.0561, 0.9761], ["Hf", 0.9032, 0.4734, 0.6063], ["Mg", 0.5917, 0.2784, 0.6207], ["Hf", 0.7494, 0.979, 0.5867], ["O", 0.8927, 0.8839, 0.7943], ["Mg", 0.4417, 0.9327, 0.6024], ["O", 0.8398, 0.2887, 0.9388], ["Mg", 0.2666, 0.7417, 0.7065], ["Hf", 0.8389, 0.6061, 0.9007], ["Hf", 0.9424, 0.686, 0.5229], ["Mg", 0.2571, 0.8372, 0.5094], ["O", 0.6682, 0.6876, 0.8821], ["O", 0.2339, 0.7614, 0.4458], ["O", 0.6839, 0.1103, 0.6301], ["O", 0.4244, 0.9455, 0.666], ["O", 0.6636, 0.0158, 0.7197], ["Hf", 0.9667, 0.7514, 0.6631], ["O", 0.7603, 0.6125, 0.476], ["O", 0.8023, 0.283, 0.7018], ["O", 0.4591, 0.1817, 0.7738], ["O", 0.1584, 0.2666, 0.6959], ["O", 0.2553, 0.0029, 0.727], ["O", 0.5611, 0.6182, 0.6924], ["Mg", 0.6128, 0.7584, 0.5107], ["N", 0.2249, 0.9821, 0.8121], ["O", 0.3165, 0.8153, 0.57], ["O", 0.8961, 0.4626, 0.8595], ["O", 0.8539, 0.9536, 0.4485], ["O", 0.7459, 0.7772, 0.9759], ["O", 0.2705, 0.5367, 0.707], ["O", 0.1636, 0.5854, 0.5294], ["N", 0.455, 0.2768, 0.6789], ["O", 0.6343, 0.4266, 0.7519], ["Hf", 0.5908, 0.8369, 0.6885], ["O", 0.097, 0.3911, 0.601], ["O", 0.3487, 0.9491, 0.9759], ["Hf", 0.8169, 0.2249, 0.8733], ["O", 0.5054, 0.1821, 0.465], ["O", 0.2939, 0.3162, 0.5286], ["O", 0.1091, 0.0495, 0.4502], ["N", 0.7068, 0.4554, 0.6296], ["O", 0.9542, 0.0725, 0.7295], ["O", 0.595, 0.9433, 0.8088], ["Hf", 0.9671, 0.2812, 0.7475], ["O", 0.5544, 0.9948, 0.5516], ["Mg", 0.8865, 0.7015, 0.7608], ["Mg", 0.4268, 0.4828, 0.6714], ["N", 0.3696, 0.5264, 0.6083], ["N", 0.854, 0.2312, 0.8008], ["Mg", 0.3726, 0.5256, 0.5123], ["O", 0.8974, 0.4599, 0.5354], ["O", 0.1692, 0.7513, 0.6495], ["O", 0.5475, 0.3541, 0.9763], ["O", 0.7909, 0.7313, 0.7041], ["O", 0.843, 0.5391, 0.9616], ["O", 0.7715, 0.0219, 0.8776], ["Hf", 0.7535, 0.4999, 0.6948], ["O", 0.0494, 0.3558, 0.4535], ["O", 0.9599, 0.0975, 0.9715], ["Mg", 0.8173, 0.086, 0.6778], ["O", 0.719, 0.6575, 0.7974], ["Mg", 0.5211, 0.6065, 0.7617], ["Hf", 0.3162, 0.1319, 0.6715], ["O", 0.6111, 0.8084, 0.6222], ["Mg", 0.5732, 0.6109, 0.6062], ["Hf", 0.6938, 0.4232, 0.5154], ["Mg", 0.9284, 0.9885, 0.5101], ["Hf", 0.4641, 0.3193, 0.8243], ["Mg", 0.0968, 0.3893, 0.5274], ["O", 0.4225, 0.7234, 0.488], ["O", 0.1462, 0.2811, 0.7849], ["Hf", 0.4415, 0.1547, 0.5274], ["O", 0.2507, 0.2455, 0.9754], ["N", 0.6471, 0.3375, 0.8518], ["Hf", 0.7367, 0.8368, 0.8431], ["O", 0.795, 0.8285, 0.5329], ["O", 0.8671, 0.1029, 0.5547], ["O", 0.3931, 0.4776, 0.7923], ["O", 0.5834, 0.2906, 0.5514], ["O", 0.442, 0.7967, 0.7428], ["N", 0.7642, 0.2744, 0.4584], ["O", 0.3166, 0.4557, 0.449], ["Mg", 0.1346, 0.4461, 0.6687], ["O", 0.3211, 0.0276, 0.4865], ["O", 0.4496, 0.6524, 0.9763], ["Mg", 0.2914, 0.3367, 0.5922], ["Hf", 0.2181, 0.6583, 0.592], ["Mg", 0.5989, 0.2334, 0.7247], ["Hf", 0.7646, 0.4456, 0.8059], ["Mg", 0.2804, 0.3782, 0.7463], ["O", 0.347, 0.141, 0.6024], ["Mg", 0.7716, 0.0406, 0.7749], ["O", 0.0497, 0.839, 0.975], ["O", 0.6123, 0.5857, 0.5455], ["O", 0.921, 0.7825, 0.8835], ["Mg", 0.9489, 0.9666, 0.9084], ["O", 0.5432, 0.4714, 0.473], ["O", 0.0636, 0.7738, 0.7287], ["Hf", 0.0809, 0.9494, 0.7614], ["O", 0.8823, 0.9236, 0.6393], ["O", 0.909, 0.4872, 0.7553], ["N", 0.9502, 0.5375, 0.6674], ["O", 0.9685, 0.6705, 0.5908], ["Hf", 0.4086, 0.978, 0.7781], ["O", 0.58, 0.8598, 0.4514], ["O", 0.1503, 0.5471, 0.9754], ["Hf", 0.1667, 0.1657, 0.8385], ["O", 0.0181, 0.1363, 0.8804], ["O", 0.0603, 0.8443, 0.5155], ["O", 0.3278, 0.2449, 0.8649]]}, "structure_after_r2scan": {"lattice_angstrom": [[8.708, 4.354, 0.0], [-4.354, 8.708, 0.0], [0.0, 0.0, 30.639]], "sites_fractional": [["Si", 0.9998, 0.0027, 0.4202], ["Si", 0.3039, 0.0746, 0.439], ["Si", 0.1844, 0.3933, 0.422], ["Si", 0.4721, 0.4773, 0.426], ["Si", 0.4135, 0.7816, 0.4367], ["Si", 0.7112, 0.9048, 0.4233], ["Si", 0.6094, 0.2053, 0.4277], ["Si", 0.8941, 0.3001, 0.4267], ["Si", 0.824, 0.6079, 0.428], ["Si", 0.1077, 0.7042, 0.4192], ["C", 0.249, 0.2404, 0.3936], ["C", 0.3584, 0.9425, 0.3965], ["C", 0.4544, 0.6422, 0.3945], ["C", 0.5467, 0.3449, 0.3901], ["C", 0.6549, 0.0537, 0.3911], ["C", 0.7578, 0.7491, 0.3915], ["C", 0.8505, 0.4538, 0.392], ["C", 0.9468, 0.1546, 0.3894], ["C", 0.0499, 0.8526, 0.3873], ["C", 0.1472, 0.5478, 0.3877], ["Si", 0.102, 0.1985, 0.3557], ["Si", 0.2086, 0.9021, 0.3564], ["Si", 0.3031, 0.5993, 0.3552], ["Si", 0.3964, 0.2945, 0.3559], ["Si", 0.4997, 0.9997, 0.3577], ["Si", 0.6011, 0.6973, 0.357], ["Si", 0.6975, 0.4014, 0.3559], ["Si", 0.7994, 0.1022, 0.3544], ["Si", 0.9011, 0.8, 0.3535], ["Si", 0.9975, 0.5, 0.3539], ["C", 0.15, 0.05, 0.3197], ["C", 0.45, 0.15, 0.3197], ["C", 0.35, 0.45, 0.3197], ["C", 0.65, 0.55, 0.3197], ["C", 0.55, 0.85, 0.3197], ["C", 0.85, 0.95, 0.3197], ["C", 0.75, 0.25, 0.3197], ["C", 0.05, 0.35, 0.3197], ["C", 0.95, 0.65, 0.3197], ["C", 0.25, 0.75, 0.3197], ["Si", 0.0, 0.0, 0.2842], ["Si", 0.3, 0.1, 0.2842], ["Si", 0.2, 0.4, 0.2842], ["Si", 0.5, 0.5, 0.2842], ["Si", 0.4, 0.8, 0.2842], ["Si", 0.7, 0.9, 0.2842], ["Si", 0.6, 0.2, 0.2842], ["Si", 0.9, 0.3, 0.2842], ["Si", 0.8, 0.6, 0.2842], ["Si", 0.1, 0.7, 0.2842], ["C", 0.25, 0.25, 0.2487], ["C", 0.35, 0.95, 0.2487], ["C", 0.45, 0.65, 0.2487], ["C", 0.55, 0.35, 0.2487], ["C", 0.65, 0.05, 0.2487], ["C", 0.75, 0.75, 0.2487], ["C", 0.85, 0.45, 0.2487], ["C", 0.95, 0.15, 0.2487], ["C", 0.05, 0.85, 0.2487], ["C", 0.15, 0.55, 0.2487], ["Si", 0.1, 0.2, 0.2132], ["Si", 0.2, 0.9, 0.2132], ["Si", 0.3, 0.6, 0.2132], ["Si", 0.4, 0.3, 0.2132], ["Si", 0.5, 1.0, 0.2132], ["Si", 0.6, 0.7, 0.2132], ["Si", 0.7, 0.4, 0.2132], ["Si", 0.8, 0.1, 0.2132], ["Si", 0.9, 0.8, 0.2132], ["Si", 1.0, 0.5, 0.2132], ["C", 0.15, 0.05, 0.1776], ["C", 0.45, 0.15, 0.1776], ["C", 0.35, 0.45, 0.1776], ["C", 0.65, 0.55, 0.1776], ["C", 0.55, 0.85, 0.1776], ["C", 0.85, 0.95, 0.1776], ["C", 0.75, 0.25, 0.1776], ["C", 0.05, 0.35, 0.1776], ["C", 0.95, 0.65, 0.1776], ["C", 0.25, 0.75, 0.1776], ["Si", 0.0, 0.0, 0.1421], ["Si", 0.3, 0.1, 0.1421], ["Si", 0.2, 0.4, 0.1421], ["Si", 0.5, 0.5, 0.1421], ["Si", 0.4, 0.8, 0.1421], ["Si", 0.7, 0.9, 0.1421], ["Si", 0.6, 0.2, 0.1421], ["Si", 0.9, 0.3, 0.1421], ["Si", 0.8, 0.6, 0.1421], ["Si", 0.1, 0.7, 0.1421], ["C", 0.25, 0.25, 0.1066], ["C", 0.35, 0.95, 0.1066], ["C", 0.45, 0.65, 0.1066], ["C", 0.55, 0.35, 0.1066], ["C", 0.65, 0.05, 0.1066], ["C", 0.75, 0.75, 0.1066], ["C", 0.85, 0.45, 0.1066], ["C", 0.95, 0.15, 0.1066], ["C", 0.05, 0.85, 0.1066], ["C", 0.15, 0.55, 0.1066], ["Si", 0.0974, 0.1999, 0.0696], ["Si", 0.2013, 0.8981, 0.0717], ["Si", 0.2993, 0.5994, 0.071], ["Si", 0.3994, 0.3012, 0.071], ["Si", 0.4986, 0.0028, 0.0714], ["Si", 0.5983, 0.703, 0.0715], ["Si", 0.7031, 0.4019, 0.0693], ["Si", 0.8007, 0.1036, 0.0707], ["Si", 0.8997, 0.8013, 0.0728], ["Si", 0.9965, 0.4971, 0.0691], ["C", 0.1525, 0.0451, 0.0362], ["C", 0.4488, 0.1519, 0.0353], ["C", 0.3486, 0.4505, 0.0351], ["C", 0.6491, 0.5567, 0.0353], ["C", 0.5473, 0.8543, 0.0362], ["C", 0.8494, 0.9495, 0.0376], ["C", 0.7532, 0.2517, 0.0322], ["C", 0.0418, 0.3451, 0.0305], ["C", 0.9492, 0.6559, 0.0368], ["C", 0.2487, 0.7495, 0.0352], ["Si", 0.0042, 0.984, 0.0044], ["Si", 0.2998, 0.099, 0.0009], ["Si", 0.1989, 0.3966, 0.0004], ["Si", 0.4991, 0.5045, 0.001], ["Si", 0.3994, 0.8017, 0.0012], ["Si", 0.6952, 0.9142, 0.0028], ["Si", 0.5973, 0.2064, 0.0008], ["Si", 0.8973, 0.2685, 0.9879], ["Si", 0.793, 0.6308, 0.0025], ["Si", 0.0995, 0.6931, 0.0013], ["O", 0.9782, 0.656, 0.4501], ["O", 0.6472, 0.0574, 0.9764], ["Hf", 0.905, 0.4291, 0.6059], ["Mg", 0.587, 0.228, 0.6207], ["Hf", 0.758, 0.9377, 0.5893], ["O", 0.901, 0.8196, 0.798], ["Mg", 0.4554, 0.8867, 0.6046], ["O", 0.8516, 0.2969, 0.9365], ["Mg", 0.2655, 0.6808, 0.7098], ["Hf", 0.8388, 0.5117, 0.9031], ["Hf", 0.9475, 0.6565, 0.5246], ["Mg", 0.2605, 0.8135, 0.5122], ["O", 0.6721, 0.6037, 0.884], ["O", 0.2357, 0.7565, 0.4469], ["O", 0.6777, 0.0603, 0.6329], ["O", 0.4283, 0.8998, 0.6678], ["O", 0.6654, 0.9584, 0.7227], ["Hf", 0.9676, 0.7033, 0.6649], ["O", 0.7627, 0.5905, 0.4768], ["O", 0.8078, 0.2261, 0.7024], ["O", 0.4766, 0.1178, 0.7797], ["O", 0.1499, 0.2107, 0.6973], ["O", 0.26, 0.9563, 0.7304], ["O", 0.5663, 0.5608, 0.695], ["Mg", 0.607, 0.7514, 0.5148], ["N", 0.2324, 0.9221, 0.8157], ["O", 0.3239, 0.7727, 0.5726], ["O", 0.9153, 0.3901, 0.8566], ["O", 0.8597, 0.952, 0.4501], ["O", 0.7451, 0.7751, 0.9764], ["O", 0.2684, 0.4789, 0.7095], ["O", 0.1675, 0.5524, 0.531], ["N", 0.4479, 0.2248, 0.6856], ["O", 0.6431, 0.3656, 0.7534], ["Hf", 0.5931, 0.7815, 0.6911], ["O", 0.0951, 0.3446, 0.602], ["O", 0.3486, 0.9497, 0.9763], ["Hf", 0.8302, 0.1565, 0.8715], ["O", 0.4711, 0.1615, 0.4569], ["O", 0.2891, 0.2721, 0.5291], ["O", 0.1242, 0.0509, 0.4515], ["N", 0.7078, 0.4033, 0.6293], ["O", 0.9565, 0.0092, 0.7312], ["O", 0.5985, 0.8678, 0.8123], ["Hf", 0.9764, 0.2172, 0.7475], ["O", 0.5611, 0.949, 0.552], ["Mg", 0.8956, 0.6406, 0.7622], ["Mg", 0.4259, 0.4316, 0.6741], ["N", 0.3677, 0.4825, 0.6115], ["N", 0.8627, 0.1615, 0.8026], ["Mg", 0.385, 0.5167, 0.5133], ["O", 0.8961, 0.4317, 0.5352], ["O", 0.1714, 0.705, 0.6526], ["O", 0.5483, 0.3558, 0.9767], ["O", 0.7943, 0.6819, 0.7064], ["O", 0.8468, 0.5247, 0.9677], ["O", 0.7855, 0.9514, 0.8783], ["Hf", 0.7575, 0.4411, 0.6952], ["O", 0.0457, 0.3502, 0.4535], ["O", 0.9589, 0.1121, 0.9748], ["Mg", 0.8167, 0.0315, 0.6804], ["O", 0.729, 0.5934, 0.7986], ["Mg", 0.5302, 0.5468, 0.7639], ["Hf", 0.316, 0.0784, 0.6747], ["O", 0.6157, 0.7584, 0.6251], ["Mg", 0.5728, 0.563, 0.6075], ["Hf", 0.6914, 0.4027, 0.5144], ["Mg", 0.9325, 0.9601, 0.5125], ["Hf", 0.4729, 0.2606, 0.8277], ["Mg", 0.1006, 0.358, 0.5247], ["O", 0.4262, 0.7097, 0.4877], ["O", 0.1538, 0.2155, 0.7865], ["Hf", 0.4387, 0.1177, 0.5319], ["O", 0.2502, 0.2473, 0.9764], ["N", 0.6596, 0.2768, 0.8537], ["Hf", 0.7423, 0.7577, 0.8465], ["O", 0.7996, 0.7963, 0.5354], ["O", 0.8722, 0.068, 0.5591], ["O", 0.4028, 0.4163, 0.7942], ["O", 0.5865, 0.2552, 0.5471], ["O", 0.4429, 0.739, 0.7441], ["N", 0.7521, 0.2625, 0.4573], ["O", 0.3145, 0.4518, 0.4498], ["Mg", 0.1312, 0.3935, 0.6708], ["O", 0.3297, 0.9961, 0.4893], ["O", 0.449, 0.6536, 0.9768], ["Mg", 0.2869, 0.2979, 0.592], ["Hf", 0.2203, 0.6186, 0.5945], ["Mg", 0.6027, 0.1746, 0.7276], ["Hf", 0.7758, 0.3818, 0.8065], ["Mg", 0.2877, 0.3191, 0.7481], ["O", 0.3692, 0.1087, 0.601], ["Mg", 0.7729, 0.9712, 0.7786], ["O", 0.0469, 0.8414, 0.9732], ["O", 0.5954, 0.5597, 0.5452], ["O", 0.9215, 0.694, 0.8854], ["Mg", 0.9647, 0.8817, 0.9043], ["O", 0.5412, 0.4523, 0.4726], ["O", 0.0693, 0.7181, 0.7314], ["Hf", 0.0849, 0.892, 0.7646], ["O", 0.8857, 0.8778, 0.6409], ["O", 0.9187, 0.423, 0.7553], ["N", 0.9494, 0.4901, 0.6675], ["O", 0.9706, 0.6305, 0.5928], ["Hf", 0.4154, 0.9173, 0.7814], ["O", 0.5838, 0.8561, 0.4535], ["O", 0.1498, 0.548, 0.976], ["Hf", 0.1756, 0.1065, 0.8417], ["O", 0.0291, 0.0682, 0.8843], ["O", 0.0648, 0.8171, 0.5201], ["O", 0.336, 0.1862, 0.868]]}, "definitions": "The barrier for holes is the channel's valence edge less the insulator's, and that for electrons is the insulator's conduction edge less the channel's. By our own rule, the glass's valence edge passes over one filled level for every 20 anions, which in oxides usually puts it 0.2 to 0.7 eV under the highest, and with nitrogen can put it further. Its conduction edge passes over up to as many empty levels that are spread over fewer than ten atoms.", "run_times": ["r²SCAN and HSE06 on the channel's crystal in our DFT code (8 atoms): 9 s on 16 vCPUs (AMD EPYC).", "melt, quench and vibrations of the glass with PET-MAD, 6 runs (112 atoms): 1,973 to 2,738 s each on 4 vCPUs (AMD EPYC).", "r²SCAN relaxation of the glass in our DFT code, 6 runs (112 atoms): 167 to 360 s each on 16 vCPUs (AMD EPYC, Intel Xeon).", "levels of the glass in our DFT code, once with HSE06 and twice with dielectric-dependent PBE0, 6 runs (112 atoms): 385 to 897 s each on 16 vCPUs (AMD EPYC, Intel Xeon).", "melt and quench of the insulator on the channel with PET-MAD, 10 runs (241 atoms): 989 to 1,797 s each on 16 vCPUs (AMD EPYC, Intel Xeon).", "r²SCAN relaxation of the stack in our DFT code, 10 runs (241 atoms): 132 to 267 s each on 16 vCPUs (AMD EPYC, Intel Xeon)."]}